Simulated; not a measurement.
{"step": "SiICH3* → SiCH3* + I*", "face": "Mo₃Si(110)", "about": "Part of a network of reactions for the thermal atomic layer deposition of Mo3Si on itself. The slab was cut from the crystal at rev-vdW-DF2's lattice (a = 4.891 Å), and is 6.7 Å thick, with its lowest 44% of atoms held and Si outermost. In rev-vdW-DF2 it had the lowest surface energy of 15 endings of 5 low-index faces that aren't polar, each in its smallest cell, at chemical potentials midway between those of the film's equilibria with its two neighbouring solids. In rev-vdW-DF2's tests of this slab with Cl, CO and an adatom, a finer k-mesh than the energies' moved an energy of adsorption by up to 0.008 eV (0.5%), a wider cell (where the site was the same) by 0.005 eV (0.3%), and more held layers by 0.05 eV (3.1%), where the percentages are of those energies' mean size.", "method": "Plane-wave PAW DFT in our DFT code. rev-vdW-DF2 made the structures and vibrations, from starts that learned potentials proposed, and r²SCAN+rVV10, optB88-vdW and RPBE are single points on those structures. optB88-vdW is close kin to rev-vdW-DF2, so their agreement shows little, and RPBE has no dispersion, so it binds large fragments too weakly. A star marks what is adsorbed. Each fragment is alone in its cell on a clean face, where a film that grows is crowded and rough. Energies are electronic, with no zero-point energy unless they say so. The slab is Mo48Si24, with its lowest 32 atoms held, in a cell of 1.35 nm² by 25 Å, with a dipole correction. Its k-mesh is 2×2 shifted for structures and 3×3 shifted for energies, which are extrapolated from a Gaussian smearing of 0.2 eV. Each energy had a search for lower electronic states. rev-vdW-DF2's also tested for a magnet, and the other methods have spin only where it found one. Wavenumbers are with the slab held still, so by the reduced mass the stretch of a bond to one of its atoms is too low, by up to about half where that atom is much the lighter. Reactants and products are each at their lowest found, and apart, from runs that aren't among those timed here. Atoms count as bonded within 1.22 times the sum of their covalent radii plus 0.1 Å, and hollows of different stacking aren't told apart.", "search": "The learned potential PET-MAD began 18 scans and 40 guesses with the bonds half made, and refined the lowest, which it also tried at 24 other places. Another learned potential climbed from 32 copies of the lowest tops. DFT tried 4 of the lowest paths, and a lower one may exist. Moves between sites and conformers are taken to be faster than the step. One calculator jumped between all these structures, which is the likely cause of any warning on its trajectory's energy.", "known_errors": ["Against 15 barriers of small molecules on Ru, Rh, Ir and NiAl, derived from measurements (three are those of functionals that match molecular beams, one of them RPBE), the mean absolute error was 0.41 eV (46% of the mean size) in rev-vdW-DF2, 0.50 (55%) in r²SCAN+rVV10, 0.35 (39%) in optB88-vdW and 0.16 (18%) in RPBE. On average rev-vdW-DF2 put the 7 from the gas 0.56 eV (77%) too low, the 5 splittings on the surface 0.29 eV (31%) too low and the 3 recombinations 0.28 eV (22%) too high. In rev-vdW-DF2, 29 differences between them of over 0.2 eV (0.87 on average) were 58% off, and 86% had the right sign. So rev-vdW-DF2 missed our pass mark (0.2 eV and 25%, with differences under 50% off and 85% right in sign). RPBE met it. Trends between faces are barely tested. No measured case had a halogen, a precursor or a large ligand, or was on Mo or a silicide.", "A random 162 steps were searched again on PET-MAD alone, about three times as hard and from another seed. In rev-vdW-DF2 its top was over 0.1 eV lower (about 14% of a typical barrier) in 24, and that much higher in 11. Only 10 of the lower ones were converged saddles that lead to the products, and those were at most 0.5 eV lower.", "As a test of the program alone, VASP made r²SCAN+rVV10 single points on the same structures for 1099 steps of smaller fragments without spin. Its barriers differed from our DFT code's by a mean 0.004 eV (0.6% of their mean size), and by at most 0.03."], "outcome": "The top is a saddle that was converged on DFT's forces, with a negative curvature along its mode. DFT relaxations from its two sides gave the structures before and after it. Those could stop at 0.05 eV/Å, so either may be a shelf and no true minimum.", "top_above_the_reactants_eV": {"rev-vdW-DF2": 0.06, "r²SCAN+rVV10": 0.09, "optB88-vdW": 0.08, "RPBE": 0.08, "range": "0.03 eV, of values near zero (0.03 eV without RPBE)"}, "reaction_energy_eV": {"rev-vdW-DF2": -0.16, "r²SCAN+rVV10": -0.22, "optB88-vdW": -0.12, "RPBE": -0.21, "range": "0.10 eV, 56% of their mean size (0.10 eV without RPBE)", "signs": "agree"}, "rates": {"about": "By transition-state theory, at kT/h over the highest in free energy of the top and the two sides, with no tunnelling, diffusion or count of equivalent paths. Where two fragments meet, a constant is per site, and is to be multiplied by both coverages. The adsorbate's atoms vibrate harmonically on a rigid slab, with imaginary modes and those under 50 cm⁻¹ raised to that, which understates the entropy of what is loosely bound.", "°C": [200, 300, 400], "forward": {"rev-vdW-DF2_zero_point_change_to_the_top_eV": -0.01, "rev-vdW-DF2_prefactor_over_the_top_at_300_°C_per_s": "5.3e+12", "log10_rate_constant_per_s": {"rev-vdW-DF2": [12.2, 12.3, 12.4], "r²SCAN+rVV10": [11.9, 12.1, 12.2], "optB88-vdW": [12.0, 12.2, 12.3], "RPBE": [12.0, 12.1, 12.2], "range": [0.3, 0.2, 0.2], "range_without_RPBE": [0.3, 0.2, 0.2]}}, "backward": {"rev-vdW-DF2_zero_point_change_to_the_top_eV": -0.01, "rev-vdW-DF2_prefactor_over_the_top_at_300_°C_per_s": "1.8e+12", "log10_rate_constant_per_s": {"rev-vdW-DF2": [9.9, 10.3, 10.6], "r²SCAN+rVV10": [9.1, 9.6, 10.0], "optB88-vdW": [10.2, 10.6, 10.9], "RPBE": [9.3, 9.8, 10.2], "range": [1.1, 1.0, 0.9], "range_without_RPBE": [1.1, 1.0, 0.9]}}}, "in_rev-vdW-DF2": {"apart": {"SiICH3*": "Si to 1 Mo and 1 Si; I to 1 Mo", "SiCH3*": "Si to 2 Mo and 2 Si", "I*": "I to 1 Mo and 1 Si"}, "along_the_path": {"before": {"eV_against_the_top_on_the_structures_mesh": -0.06, "parting_Si5–I6_Å": 2.68, "bonded": "Si to 1 Mo and 1 Si; I to 1 Mo"}, "top": {"eV_against_the_top_on_the_structures_mesh": 0.0, "parting_Si5–I6_Å": 2.96, "bonded": "Si to 2 Mo and 2 Si; I to 1 Mo"}, "after": {"eV_against_the_top_on_the_structures_mesh": -0.26, "parting_Si5–I6_Å": 3.73, "bonded": "Si to 2 Mo and 2 Si; I to 1 Mo and 1 Si"}}, "at_the_top": {"bonds_to_the_slab_Å": {"Si5–Si(s)": [2.42, 2.92], "Si5–Mo(s)": [2.43, 3.0], "I6–Mo(s)": [2.93]}, "own_bonds_Å": {"C1–H2": 1.1, "C1–H3": 1.1, "C1–H4": 1.1, "C1–Si5": 1.89, "Si5–I6": 2.96}, "bader_charge_e": -0.23, "bader_charges_e": {"C1": -0.71, "H2": 0.04, "H3": 0.04, "H4": 0.04, "Si5": 0.76, "I6": -0.39}, "work_function_eV": {"clean": 4.7, "with_it": 4.55}, "d_band_centre_of_the_bonded_atoms_when_clean_eV": -0.28, "largest_move_of_a_slab_atom_Å": 0.13, "wavenumbers_cm-1": "93i 45 47 80 99 114 143 210 265 688 747 756 1212 1388 1394 2946 3031 3044", "structure_Å": "C1 0.00 0.00 3.20; H2 -0.74 0.80 3.06; H3 -0.50 -0.89 3.61; H4 0.77 0.33 3.91; Si5 0.80 -0.40 1.54; I6 2.22 -2.85 2.42; Mo(s) -1.28 -0.14 -0.60; Mo(s) 1.91 0.14 -0.55; Si(s) 0.25 -2.15 -0.04; Si(s) 0.23 2.03 0.03; Mo(s) 2.68 -2.97 -0.48"}}, "run_times": ["a search for a fragment's poses with the learned potential PET-MAD (78 atoms): 408 s on 16 vCPUs (AMD EPYC).", "a search for a step's saddles with the learned potential PET-MAD (78 atoms): 623 s on 16 vCPUs (AMD EPYC).", "rev-vdW-DF2 search for a saddle and its ends in our DFT code, with the learned potential PET-MAD choosing the steps, 2 runs (78 atoms): 660 to 1,437 s each on 16 vCPUs (AMD EPYC, Intel Xeon).", "rev-vdW-DF2 relaxation of a slab in our DFT code (72 atoms): 31 s on 16 vCPUs (AMD EPYC).", "rev-vdW-DF2 single point on a slab in our DFT code, with a search for lower electronic states, 3 runs (72 to 78 atoms): 15 to 1,157 s each on 16 vCPUs (AMD EPYC, Intel Xeon).", "r²SCAN+rVV10 single point on a slab in our DFT code, with a search for lower electronic states, 2 runs (72 to 78 atoms): 108 to 200 s each on 16 vCPUs (AMD EPYC).", "optB88-vdW single point on a slab in our DFT code, with a search for lower electronic states, 2 runs (72 to 78 atoms): 43 to 75 s each on 16 vCPUs (AMD EPYC, Intel Xeon).", "RPBE single point on a slab in our DFT code, with a search for lower electronic states, 2 runs (72 to 78 atoms): 35 to 42 s each on 16 vCPUs (AMD EPYC).", "searches for saddles and their ends with a learned potential, and not DFT (78 atoms): 9 s on one shared H100.", "rev-vdW-DF2 force constants of an adsorbate by finite differences in our DFT code (78 atoms): 1,613 s on 16 vCPUs (Intel Xeon)."]}